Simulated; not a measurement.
{"formula": "YSc3Fe", "space_group": "Pm-3m", "property": "relaxed structure and formation energy", "method": {"name": "r²SCAN", "program": "dft", "known_error": "On magnetic metals in our tests, it missed measured formation enthalpies by 0.08 eV per atom and volumes by 2% on average. Its competing phases and elements may have used any of our builds. Put on one zero, their energies agreed within 0.13 meV per atom in nine of ten, but about one magnetic run in fifty ended in another state."}, "notes": ["A learned potential took the relaxation's first steps, and DFT finished it. No distortion of lower symmetry was looked for, except any that an order of spins or orbitals brings, so the crystal may be unstable against one.", "The hull is built from a list of measured and predicted phases of these elements, in the same method. Most of those were relaxed by a learned potential and then loosely by DFT, which in a few left the potential's cell as it was.", "In our tests the cohesive energies of 22 transition metals missed by 0.4 eV per atom on average, and a compound carries its elements' errors in proportion.", "The states at the Fermi level are averaged over about 0.1 eV.", "Our list of phases has no other structure of this formula, so none was compared.", "r²SCAN puts the magnetic metals Cr, Fe and Co too low in energy beside many of their compounds, so one that has been made can seem unstable, most of all where that element is among its competing phases. In our tests, the formation energies of CoSb, Co₂P, Zr₂Co, HfCo₂, FeGe, FeSi and Cr₃Si lay about 0.1 to 0.2 eV per atom above measured ones, but those of Pt's alloys with Cr or Fe (CrPt₃, FePt, FePt₃ and Fe₃Pt) lay about as far below.", "r²SCAN can give a metal moments that are too large, or that the real one lacks, and can choose the wrong order."], "structure": {"cell": {"a": 4.942}, "sites": [["Y", "1a", 0, 0, 0], ["Sc", "3c", 0, 0.5, 0.5], ["Fe", "1b", 0.5, 0.5, 0.5]], "relaxed_in": "r²SCAN", "before_relaxation": {"source": "a calculated one from the Alexandria database", "space_group": "Pm-3m", "cell": {"a": 4.929}, "sites": [["Y", "1a", 0, 0, 0], ["Sc", "3c", 0, 0.5, 0.5], ["Fe", "1b", 0.5, 0.5, 0.5]]}}, "values": {"formation_energy_eV_per_atom": 0.119, "energy_above_hull_meV_per_atom": 168, "cohesive_energy_eV_per_atom": 4.06, "band_gap_eV": 0.0, "states_at_fermi_level_per_eV_per_atom": 1.01, "unenhanced_sommerfeld_coefficient_mJ_per_K2_per_mol_of_atoms": 2.37, "density_g_per_cm3": 3.85, "volume_Å3_per_atom": 24.14, "magnetic_order": "ferrimagnetic", "kind_of_order_is_decided_in_this_method": true, "net_moment_μB_per_formula_unit": 0.24, "dimensions_of_bonding": 3, "is_polar": false, "nearest_neighbours_Å": {"Sc–Fe": 2.47, "Y–Sc": 3.49}, "neighbours": {"Y": "12 Sc at 3.49 Å [cuboctahedron]", "Sc": "2 Fe at 2.47 Å (180° apart), 4 Y at 3.49 Å and 8 Sc at 3.49 Å", "Fe": "6 Sc at 2.47 Å [octahedron]"}, "lowest_mixture_of_other_formulas": [{"formula": "Sc", "share_of_atoms": 0.5}, {"formula": "ScFe2", "space_group": "Fd-3m", "share_of_atoms": 0.3, "formation_energy_eV_per_atom": -0.164, "structure_is_from": "the Materials Project"}, {"formula": "Y", "share_of_atoms": 0.2}], "energy_above_that_mixture_meV_per_atom": 168}, "notes_on_the_results": {"notes": ["The formation energy is relative to hcp Y (ferromagnetic in r²SCAN, unlike the real metal; the moments lower that metal by about 40 meV per Y atom), hcp Sc (ferromagnetic in r²SCAN, unlike the real metal; the moments lower that metal by about 40 meV per Sc atom) and ferromagnetic bcc Fe."]}, "run_times": {"relaxation_and_ground_state": ["The learned potential PET-OMat, first guess at the structure, which DFT may not use (5 atoms): 8 s on 4 vCPUs (AMD EPYC).", "r²SCAN single point, 13 runs: from 10 s (5 atoms, 1,024 k-points, spin-polarised) to 55 s (10 atoms, 128 k-points, spin-polarised, light settings) on 4 vCPUs, summing to 7.3 min.", "r²SCAN single point, 2 runs (spin-polarised): 35 s (20 atoms, 256 k-points) and 37 s (10 atoms, 512 k-points) on 16 vCPUs.", "r²SCAN relaxation (5 atoms, 500 k-points, spin-polarised, 5 steps): 39 s on 4 vCPUs (Intel Xeon).", "r²SCAN relaxation (10 atoms, 192 k-points, spin-polarised, 5 steps): 40 s on 16 vCPUs (Intel Xeon).", "r²SCAN single point with band energies (5 atoms, 1,024 k-points, bands at 100 k-points, spin-polarised): 14 s on 4 vCPUs (AMD EPYC).", "Together these used 63 vCPU-minutes."]}}